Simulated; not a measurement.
{"formula": "Ba2Pd2Zn", "space_group": "Immm", "property": "orbital make-up of the electronic states", "method": {"name": "r²SCAN, with Löwdin's projections of the states", "program": "our DFT code", "known_error": "In our tests on 61 crystals, our DFT code and VASP agreed within 0.05 eV on a centre and 1 point on a share nine times in ten, but another choice of orbitals often changes a share by 10 to 60% of itself, and typically moves a centre by 0.1 eV, or by 0.3 for an early metal's d and 0.7 for a metal's p."}, "notes": ["Our DFT code projects the states on free atoms' orbitals, made orthogonal by Löwdin's method, and our own script averages over energy, so counts and shares are approximate.", "A shell's centre is the mean energy of the middle 80% of its filled states, over all its element's atoms, and its marks are the means around their 10% and 90% points. Its count includes its share of the bonds, so a formally empty shell has one too.", "In our tests against measurement (in arXiv:1505.05245 and arXiv:2007.11150), r²SCAN put the d states of Zn and Cd 1.6 to 3.2 eV too high.", "Energies are from the Fermi level, and states are counted down to −12 eV, or −17 for Ba 5p and Zn 3d. A shell may have gaps between its marks, so its centre is a mean and needn't be a level. Weight in a distant band can pull a mark far out, and the centre too.", "Densities of states are of both spins, and are converged to about 5%, except beside narrow peaks and in dips. Those at the Fermi level are averaged over about 0.1 eV, so beside a steep edge they take in its tail.", "The rest of the states lies in shells that aren't named, such as most elements' outer s, or in no orbital, as between the atoms. Most metals' empty p shells aren't projected on, so their neighbours' counts and shares take in part of that weight.", "The empty d shell of Ba is projected on for the shares, and not for the counts.", "The d shell of Ba is wide enough to take in part of the neighbours' states, so its weight at the Fermi level can be too high.", "These states are calculated without spin–orbit coupling, which would split Ba 5p."], "structure": {"cell": {"a": 4.542, "b": 5.991, "c": 9.802}, "sites": [["Ba", "4i", 0, 0, 0.3101], ["Pd", "4g", 0, 0.2326, 0], ["Zn", "2b", 0, 0.5, 0.5]], "relaxed_in": "r²SCAN", "starting_structure": "a calculated one, made by putting other elements into a structure from the Materials Project or the Crystallography Open Database and relaxing it with the learned potential PET-OMat"}, "values": {"filled_shells": {"Ba 5p": {"electrons_per_atom": 6.0, "centre_eV": -14.12, "lower_mark_eV": -14.5, "upper_mark_eV": -13.7}, "Pd 4d": {"electrons_per_atom": 9.6, "centre_eV": -2.9, "lower_mark_eV": -3.7, "upper_mark_eV": -2.1}, "Zn 3d": {"electrons_per_atom": 10.0, "centre_eV": -7.35, "lower_mark_eV": -7.4, "upper_mark_eV": -7.3}}, "states_at_the_fermi_level_per_eV_per_atom": 0.69, "mean_states_per_eV_per_atom_in_ranges_from_the_fermi_level": {"−1.5 to 0 eV": 0.36, "−0.3 to 0 eV": 0.55, "0 to 0.3 eV": 0.78, "0 to 1.5 eV": 0.75}, "shares_at_the_fermi_level_percent": {"Ba 5d": 54, "Pd 4d": 11, "the rest": 35}, "states_at_the_fermi_level_per_eV_per_atom_of_its_element": {"Ba 5d": 0.93, "Pd 4d": 0.19, "Zn 3d": 0.008}}, "ground_state": {"method": "r²SCAN", "program": "our DFT code", "energy_above_hull_meV_per_atom": 41, "magnetic_order": "none"}, "notes_on_the_results": {"notes": ["Within 1.5 eV of the Fermi level the density of states, per eV and atom and averaged over about 0.1 eV, is highest (0.86) at +1.25 eV. Within 1.5 eV of the Fermi level it is lowest (0.26) at −0.80 eV."]}, "run_times": {"this_property": ["Our DFT code, r²SCAN single point with density of states, 2 runs (5 atoms, 9×9×9 k-mesh, 16×16×16 k-mesh for the density of states): 22 s each on 16 vCPUs (AMD EPYC).", "Of these, the runs added for the analysis of the shells (methods run: r²SCAN) used 5.9 vCPU-minutes.", "Of these, the runs added for the analysis of the Fermi level (methods run: r²SCAN) used 5.9 vCPU-minutes.", "A calculation may also rest on runs that weren't added for it."]}}